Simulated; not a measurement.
{"formula": "Sr2Ag3InGe4", "space_group": "P-4m2", "property": "plasma frequency and Fermi velocity", "method": {"name": "r²SCAN", "program": "The DFT code and BoltzTraP2 26.3.1", "known_error": "In our tests on 28 metals, its plasma frequencies missed the measured ones by 13% in the median and were mostly too high, most of all in the magnets Fe and FeSn, at 1.7 and 2.6 times the measured."}, "notes": ["BoltzTraP2 interpolated the bands from 243 irreducible k-points. The sums over the Fermi surface are at 300 K, without spin–orbit coupling. The plasma frequency is Drude's, unscreened. All electrons are taken to have one mean free path λ, which isn't calculated. Correlations that make electrons heavier are left out."], "values": {"plasma_frequency_eV": 3.96, "rms_fermi_velocity_1e5_m_per_s": 7.06, "resistivity_times_mean_free_path_1e-16_ohm_m2": 24.0, "lowest_plasma_frequency_eV": 1.99, "highest_plasma_frequency_eV": 4.64, "resistivity_times_mean_free_path_along_best_axis_1e-16_ohm_m2": 18.2, "resistivity_times_mean_free_path_along_worst_axis_1e-16_ohm_m2": 65.2}, "structure": {"cell": {"a": 4.396, "c": 11.571}, "sites": [["Sr", "2g", 0, 0.5, 0.2579], ["Ag", "1a", 0, 0, 0], ["Ag", "2g", 0, 0.5, 0.6331], ["In", "1b", 0.5, 0.5, 0], ["Ge", "1c", 0.5, 0.5, 0.5], ["Ge", "1d", 0, 0, 0.5], ["Ge", "2g", 0, 0.5, 0.8554]], "relaxed_in": "r²SCAN", "starting_structure": "a calculated one from the Alexandria database"}, "ground_state": {"method": "r²SCAN", "program": "dft", "energy_above_hull_meV_per_atom": 55, "magnetic_order": "none"}, "notes_on_the_results": {"notes": ["The plasma frequency is 4.64 eV in the ab plane and 1.99 along c, with a root mean square of 3.96. On their own k-mesh, these sums have 0.27 states per eV and atom at the Fermi level.", "The resistivity times λ is 18.2 × 10⁻¹⁶ Ω m² in the ab plane and 65.2 along c, with a harmonic mean of 24.0."]}, "run_times": {"this_property": ["r²SCAN single point with band energies (10 atoms, 196 k-points, bands at 45 k-points): 30 s on 4 vCPUs (AMD EPYC).", "r²SCAN single point with band energies, 4 runs (10 atoms, 196 k-points): from 16 s (bands at 105 k-points) to 34 s (bands at 320 k-points) on 16 vCPUs (AMD EPYC), summing to 95 s.", "BoltzTraP2, band interpolation and Boltzmann transport, 3 runs (10 atoms, 4 bands): from 4 s (45 irreducible k-points) to 5 s (105 irreducible k-points) on 4 vCPUs (AMD EPYC), summing to 13 s.", "Together these used 28 vCPU-minutes."]}}